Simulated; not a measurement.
{"formula": "CsNaHgF6", "space_group": "P312", "property": "orbital make-up of the electronic states", "method": {"name": "r²SCAN, with Löwdin's projections of the states", "program": "our DFT code", "known_error": "In our tests on 61 crystals, our DFT code and VASP agreed within 0.05 eV on a centre and 1 point on a share nine times in ten, but another choice of orbitals often changes a share by 10 to 60% of itself, and typically moves a centre by 0.1 eV, or by 0.3 for an early metal's d and 0.7 for a metal's p."}, "notes": ["Our DFT code projects the states on free atoms' orbitals, made orthogonal by Löwdin's method, and our own script averages over energy, so counts and shares are approximate.", "A shell's centre is the mean energy of the middle 80% of its filled states, over all its element's atoms, and its marks are the means around their 10% and 90% points. Its count includes its share of the bonds, so a formally empty shell has one too.", "What a shell has below the lowest energy that is counted, as in the 2s bands of N, O and F, is left out, so its count can be short.", "Energies are from the valence-band top, and states are counted down to −12 eV, or −17 for Cs 5p and Hg 5d. A shell may have gaps between its marks, so its centre is a mean and needn't be a level. Weight in a distant band can pull a mark far out, and the centre too.", "The shares of the highest filled and the lowest empty state are means over any states that are degenerate with them. Those within 0.3 eV can differ, since a flatter band nearby can outweigh that state.", "The rest of the states lies in shells that aren't named, such as most elements' outer s, or in no orbital, as between the atoms. Most metals' empty p shells aren't projected on, so their neighbours' counts and shares take in part of that weight.", "The empty d shell of Cs isn't projected on, so the other atoms' shares take in part of that weight.", "These states are calculated without spin–orbit coupling, which would split Cs 5p and Hg 5d.", "The remaining notes are on the crystal's structure and ground state.", "The gap of a halide in r²SCAN is typically 25 to 35% too narrow, by our tests.", "r²SCAN can choose the wrong magnetic order, or give one to a crystal that really has none."], "caution": "The crystal's structure or ground state is in some doubt; see the notes after the results.", "values": {"filled_shells": {"Cs 5p": {"electrons_per_atom": 6.0, "centre_eV": -4.43, "lower_mark_eV": -4.7, "upper_mark_eV": -3.3}, "Hg 5d": {"electrons_per_atom": 9.3, "centre_eV": -5.42, "lower_mark_eV": -6.6, "upper_mark_eV": -1.6}, "F 2p": {"electrons_per_atom": 5.6, "centre_eV": -1.66, "lower_mark_eV": -4.2, "upper_mark_eV": -0.8}}, "shares_within_0.3_eV_of_the_valence_band_top_percent": {"F 2p": 70, "Hg 5d": 28, "the rest": 2}, "shares_within_0.3_eV_of_the_conduction_band_bottom_percent": {"F 2p": 69, "Hg 5d": 29, "the rest": 2}, "shares_of_the_highest_filled_state_percent": {"F 2p": 70, "Hg 5d": 28, "the rest": 2}, "shares_of_the_lowest_empty_state_percent": {"F 2p": 69, "Hg 5d": 29, "the rest": 2}}, "structure": {"cell": {"a": 5.86, "c": 6.39}, "sites": [["Cs", "1a", 0, 0, 0], ["Na", "1d", "1/3", "2/3", 0.5], ["Hg", "1f", "2/3", "1/3", 0.5], ["F", "6l", 0.3864, 0.0285, 0.6832]], "relaxed_in": "r²SCAN", "starting_structure": "a calculated one from the Alexandria database"}, "ground_state": {"method": "r²SCAN", "program": "our DFT code", "energy_above_hull_meV_per_atom": 24, "magnetic_order": "antiferromagnetic", "kind_of_order_is_decided_in_this_method": false}, "notes_on_the_results": {"notes": ["The highest energy at which Cs 5p holds most of the states is −4.19 eV, and the next band begins 0.25 eV above that.", "The remaining notes are on the crystal's structure and ground state.", "The magnetic order is undecided, since the lowest states are too close to rank with confidence.", "The gap depends on the order: in r²SCAN and on the same k-points, another state, with a net moment of 2.0 μB per formula unit, has a gap that is 0.08 eV narrower."]}, "run_times": {"this_property": ["Our DFT code, r²SCAN single point with density of states (18 atoms, 75 k-points, 605-point k-mesh for the density of states, spin-polarised): 35 s on 16 vCPUs (AMD EPYC)."]}}